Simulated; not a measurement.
{"formula": "Li2FeScO4", "space_group": "Imma", "property": "Bader charges", "method": {"name": "r²SCAN+U (U = 2.5 eV on Fe), with Bader's analysis of the density", "program": "our DFT code", "known_error": "In our tests on over 100 crystals, our DFT code's and VASP's mean charges of an element differed by 0.01 e in the median, and by about 0.3 e at most, in perchlorates, where our DFT code's match a calculation with all the electrons."}, "notes": ["A Bader charge is not an oxidation state: in a salt it's usually smaller, and in an alloy it also counts how the atoms share the space.", "Our own script averages the atoms' charges, and gives any maximum of the density on a bond between two like atoms of a non-metal or metalloid to those atoms.", "The remaining notes are on the crystal's structure and ground state.", "In our tests on oxides, the gap in r²SCAN with a U missed measured ones by 0.5 eV on average, and was about as often too wide as too narrow.", "r²SCAN+U can choose the wrong magnetic order, or give one to a crystal that really has none."], "structure": {"cell": {"a": 5.966, "b": 6.103, "c": 8.48}, "sites": [["Li", "4a", 0, 0, 0], ["Li", "4c", 0.25, 0.25, 0.25], ["Fe", "4d", 0.25, 0.25, 0.75], ["Sc", "4b", 0, 0, 0.5], ["O", "8h", 0, 0.0182, 0.7471], ["O", "8i", 0.2397, 0.25, 0.5081]], "relaxed_in": "r²SCAN+U (U = 2.5 eV on Fe)", "starting_structure": "a calculated one, made by putting other elements into a structure from the Materials Project or the Crystallography Open Database and relaxing it with the learned potential PET-OMat"}, "values": {"mean_charges_e": {"Li": 0.91, "Fe": 1.86, "Sc": 2.04, "O": -1.43}, "mean_basin_volumes_Å3": {"Li": 3.1, "Fe": 7.6, "Sc": 8.0, "O": 13.9}}, "ground_state": {"method": "r²SCAN+U", "program": "our DFT code", "energy_above_hull_meV_per_atom": 47, "magnetic_order": "antiferromagnetic"}, "run_times": {"this_property": ["Our DFT code, r²SCAN+U single point with Bader charges (32 atoms, 144 k-points, spin-polarised): 66 s on 16 vCPUs (Intel Xeon)."]}}